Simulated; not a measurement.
{"formula": "YMg6Hf", "space_group": "Cmmm", "property": "optical response and colour of a metal", "method": {"name": "r²SCAN", "program": "dft", "known_error": "In our tests on 21 metals, its reflectance near 633 nm missed the measured one by 4 percentage points in the median, but by 19 to 28 in copper, TiN and AuAl₂, and in an earlier test by 38 in VN."}, "notes": ["The spectrum is that of independent particles, without local fields or spin–orbit coupling. The free electrons' damping isn't calculated, but taken as 0.1 eV. The transitions between bands are smeared by 0.1 eV, and their lifetimes, which would smooth peaks and dips, are left out.", "A reflectance is a flat surface's at normal incidence, and the colour is that of its mirror reflection in daylight. They and ε are means over polarisations. The film is free-standing and has that mean ε, and the sunlight is AM1.5G. The sphere is far smaller than the wavelength, and a value for a range is a mean over photon energy.", "The lowest plasmon is taken as the first energy at which ε₁ rises through zero with an ε₂ under 2, or under 5 if that zero is sharp. The strongest peak of energy loss can lie far higher. Over 8 eV ε₁ often grazes zero, so the plasmon can be many eV wide, and another zero could have counted. Its energy hasn't been tested against measurement."], "caution": "The crystal's structure or ground state is in some doubt; see the notes after the results.", "values": {"unscreened_plasma_energy_of_free_electrons_eV": 3.5, "least_unscreened_plasma_energy_over_polarisations_eV": 3.13, "polarisation_of_plasmon_and_onset": "along a", "lowest_plasmon_eV": 11.89, "interband_onset_eV": null, "reflectance_percent": {"450 nm": 55, "550 nm": 56, "633 nm": 59, "650 nm": 59}, "permittivity_at_633_nm": {"ε1": -3.8, "ε2": 19}, "interband_ε2": {"0.5 eV": 72, "0.75 eV": 42, "1 eV": 24, "1.25 eV": 22, "1.5 eV": 23, "2 eV": 18, "3 eV": 12, "5 eV": 6.3}, "plasmonic_quality_−ε1/ε2_at_633_nm": 0.2, "colour_CIELAB": {"L*": 80, "a*": 2, "b*": 1, "C*": 2}, "sunlight_absorbed_by_an_opaque_piece_percent": 39, "daylight_through_a_10_nm_film_percent": 26, "width_of_hyperbolic_range_eV": 0.0, "absorption_of_a_small_sphere_in_water_um2_per_um3": {"400 to 700 nm": 19, "700 to 1350 nm": 5.3}, "mean_interband_ε2_from_800_to_2500_nm": 33}, "structure": {"cell": {"a": 7.794, "b": 9.788, "c": 4.882}, "sites": [["Y", "2a", 0, 0, 0], ["Mg", "4e", 0.25, 0.25, 0], ["Mg", "4h", 0.2595, 0, 0.5], ["Mg", "4j", 0, 0.2563, 0.5], ["Hf", "2b", 0.5, 0, 0]], "relaxed_in": "r²SCAN", "starting_structure": "a calculated one from the Alexandria database"}, "ground_state": {"method": "r²SCAN", "program": "dft", "energy_above_hull_meV_per_atom": 94, "magnetic_order": "none"}, "notes_on_the_results": {"notes": ["The free electrons' plasma energy is 3.50 eV (4.0 along a, 3.3 along b and 3.1 along c). The plasmon is given for light polarised along a, where the crystal conducts best. With the transitions between bands, the lowest plasmon lies at 11.89 eV, where that polarisation's ε₁ rises through zero and ε₂, with the free electrons' part, is 0.14.", "For light polarised along a, the ε₂ of the transitions between bands is already over 1 at 0.3 eV, the lowest energy that is looked at, so no onset is given. A clear window, in which it stays under 1 just above the plasmon, is looked for only where the plasmon lies under 5 eV.", "At 633 nm, depending on the polarisation, it reflects 64% along a, 56% along b and 57% along c, a contrast of 8 points.", "The absorption of a small sphere of it in water has no strong, clear peak between 0.5 and 5 eV, but rises to 85 μm² per μm³ by 5 eV. The sphere's plasmon needs ε₁ near −3.5 and a small ε₂.", "From 0.99 eV to 1.93 eV, ε₁ is negative for one polarisation and positive for another. But to count as hyperbolic it has to be larger in size than ε₂ in both, and no such range is 0.05 eV wide. Within that stretch it comes nearest at 1.24 eV, where ε is −26 + 20i along a, 3.0 + 21i along b and 10 + 26i along c.", "The remaining notes are on the crystal's structure and ground state.", "Learned potentials relaxed some other structures of this formula and put them higher, and DFT didn't calculate them, so one may still be lower."]}, "run_times": {"this_property": ["r²SCAN single point with independent-particle optics (8 atoms, 336 k-points, 168-point k-mesh for the optics, 113 bands, k·p interpolation between the k-points): 2.3 min on 4 vCPUs (Intel Xeon)."]}}